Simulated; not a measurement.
{"formula": "Pd12CuAg3", "space_group": "P4/mmm", "property": "orbital make-up of the electronic states", "method": {"name": "r²SCAN, with Löwdin's projections of the states", "program": "our DFT code", "known_error": "In our tests on 61 crystals, our DFT code and VASP agreed within 0.05 eV on a centre and 1 point on a share nine times in ten, but another choice of orbitals often changes a share by 10 to 60% of itself, and typically moves a centre by 0.1 eV, or by 0.3 for an early metal's d and 0.7 for a metal's p."}, "notes": ["Our DFT code projects the states on free atoms' orbitals, made orthogonal by Löwdin's method, and our own script averages over energy, so counts and shares are approximate."], "caution": "The crystal's structure or ground state is in some doubt; see the notes after the results.", "structure": {"cell": {"a": 3.931, "c": 15.65}, "sites": [["Pd", "1a", 0, 0, 0], ["Pd", "1b", 0, 0, 0.5], ["Pd", "2g", 0, 0, 0.2451], ["Pd", "4i", 0, 0.5, 0.1178], ["Pd", "4i", 0, 0.5, 0.3727], ["Cu", "1c", 0.5, 0.5, 0], ["Ag", "1d", 0.5, 0.5, 0.5], ["Ag", "2h", 0.5, 0.5, 0.2455]], "relaxed_in": "r²SCAN", "starting_structure": "a calculated one from the Alexandria database"}, "values": {"filled_shells": null, "shares_at_the_fermi_level_percent": null}, "ground_state": {"method": "r²SCAN", "program": "our DFT code", "energy_above_hull_meV_per_atom": 9, "magnetic_order": "ferromagnetic", "kind_of_order_is_decided_in_this_method": false}, "notes_on_the_results": {"notes": ["A run for this analysis departs from the ground state's: a moment differs by 0.18 μB. So one of the two isn't converged, or they are in different states. For that reason its figures, which follow, don't count as the crystal's values. Filled states per atom, of the shells that this analysis covers, with their centre, and in brackets their mean energies around the 10% and the 90% mark: Pd 4d, 9.3 electrons at −2.36 eV (−4.59 to −0.59); Cu 3d, 9.8 electrons at −1.95 eV (−3.58 to −0.69); Ag 4d, 9.8 electrons at −4.25 eV (−5.25 to −1.82). Energies are from the Fermi level, and states are counted down to −12 eV. A shell may have gaps between its marks, and a little weight in a distant band can pull either one far out.", "A run for this analysis departs from the ground state's: a moment differs by 0.18 μB. So one of the two isn't converged, or they are in different states. For that reason its figures, which follow, don't count as the crystal's values. States at the Fermi level, per eV and per atom of each element: Pd 4d 1.259, Cu 3d 0.135 and Ag 4d 0.057. So the states there are 90% Pd 4d, 1% Cu 3d, 1% Ag 4d and 8% in other orbitals. All the states, of both spins, per eV and atom: 1.047 at the Fermi level. Below it they average 1.029 over 0.3 eV and 1.846 over 1.5 eV, and above it 0.806 and 0.376. Within 1.5 eV of the Fermi level, and averaged over about 0.1 eV, that density is highest (2.82) at −0.70 eV. It is lowest (0.20) at +0.90 eV.", "The remaining notes are on the crystal's structure and ground state.", "The magnetic order is undecided, since the lowest states are too close to rank with confidence. DFT often gives a metal weak moments that the real one lacks, so this one's may not be real."]}, "run_times": {"this_property": ["Our DFT code, r²SCAN single point with density of states, 4 runs (16 atoms, 1,445-point k-mesh for the density of states, spin-polarised): from 1.8 min (243 k-points) to 12 min (784 k-points) on 16 vCPUs (Intel Xeon), summing to 24 min."]}}